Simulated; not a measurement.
{"formula": "CaHgGa2Cl8", "space_group": "R-3", "property": "Bader charges", "method": {"name": "r²SCAN+rVV10, with Bader's analysis of the density", "program": "our DFT code", "known_error": "In our tests on over 100 crystals, our DFT code's and VASP's mean charges of an element differed by 0.01 e in the median, and by about 0.3 e at most, in perchlorates, where our DFT code's match a calculation with all the electrons."}, "notes": ["Sites are numbered by element in the order of the structure's list, and are given only where an element's atoms differ by 0.05 e or more.", "A Bader charge is not an oxidation state: in a salt it's usually smaller, and in an alloy it also counts how the atoms share the space.", "Our own script averages the atoms' charges, and gives any maximum of the density on a bond between two like atoms of a non-metal or metalloid to those atoms.", "The values leave out spin–orbit coupling.", "The remaining notes are on the crystal's structure and ground state.", "The gap of a halide in r²SCAN+rVV10 is typically 25 to 35% too narrow, by our tests."], "caution": "The crystal's structure or ground state is in some doubt; see the notes after the results.", "values": {"mean_charges_e": {"Ca": 1.62, "Hg": 0.02, "Ga": 1.67, "Cl": -0.62}, "charges_of_unlike_sites_e": {"Cl1": -0.56, "Cl2": -0.64}, "mean_basin_volumes_Å3": {"Ca": 13.4, "Hg": 39.2, "Ga": 11.0, "Cl": 31.3}}, "structure": {"cell": {"a": 6.417, "c": 27.342}, "sites": [["Ca", "3a", 0, 0, 0], ["Hg", "3b", 0, 0, 0.5], ["Ga", "6c", 0, 0, 0.2448], ["Cl", "6c", 0, 0, 0.1674], ["Cl", "18f", 0.014, 0.3262, 0.2758]], "relaxed_in": "r²SCAN+rVV10", "starting_structure": "a calculated one from the Alexandria database"}, "ground_state": {"method": "r²SCAN+rVV10", "program": "our DFT code", "energy_above_hull_meV_per_atom": 51, "magnetic_order": "none"}, "notes_on_the_results": {"notes": ["The remaining notes are on the crystal's structure and ground state.", "The crystal's relaxation moved far from the starting structure."]}, "run_times": {"this_property": ["Our DFT code, r²SCAN+rVV10 single point with Bader charges (12 atoms, 196 k-points): 15 s on 16 vCPUs (Intel Xeon)."]}}